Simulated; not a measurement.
{"series": "a proton's hop in amorphous HfO₂, towards the channel's middle, in a stack of amorphous HfO₂ on amorphous In₃GaZn₂O₈, by its depth at interface 2, amorphous In₃GaZn₂O₈ over amorphous HfO₂", "what_changes": "its depth, and with it the local bonds and strain, which differ from site to site", "about": "These values are gathered from the members' own records, and the series may have further members that aren't given here. A pair of members is compared in the methods that have both. The methods disagree on it if two put it in opposite orders, each by more than any stated margin, and it's otherwise too close to tell if one is within that margin. Signs are counted likewise. A percentage is null where the mean size is within the margin. Agreement between methods doesn't show that they're right.", "quantities": [{"quantity": "the barrier from the start, in eV", "methods_and_checks": ["Plane-wave PAW DFT, with waves that fade out about a cutoff of 510 eV and end at 561, the one k-point (¼, ¼, ¼) and 0.01 eV of Gaussian smearing. A learned potential proposed each route, and r²SCAN and HSE06 each relaxed its ends and its elastic band, unless a member's note says otherwise. The other hybrids are single points on HSE06's path, and the other functionals on r²SCAN's. Each member has its own lowest route, so the partner atoms can differ, as well as what the series changes. A route has a start and an end. Each is this route's own local minimum, with the reactants or the products side by side, and their lowest form can lie well under it. Against 10 measured activation energies of H₂'s reaction with dangling bonds and of the H's loss, with zero-point terms, HSE06 was 0.35 eV off on average (16% of their size). That missed our marks, but beat predicting no change between like cases. The others' mean misses were: HISS 0.36 eV (17%), r²SCAN 0.39 eV (18%). At the Si and Ge of a channel, its barriers counted from H₂ in the gas were on average 0.33 eV too low (21%), and its energies to free an H atom 0.48 eV too high (18%). Some of the measured barriers count from H₂ dissolved in the oxide, which could move that first error by 0.1 eV (6%) either way. Those are all in Si, SiGe, SiC or SiO₂, and no other material's, passivant's or step's energy was checked."], "members": [{"member": "at a depth of 0.1 Å (O186, which was bonded to two Hf and one Zn)", "note": "In HSE06 the program warned that an end may lie above its minimum, which would make the barrier from it too low. In HSE06 and r²SCAN an atom over 5 Å away moves by over 0.4 Å between the ends, so the energies may include a change in the stack itself.", "HSE06": 0.3, "HISS": 0.24, "r²SCAN": 0.35}, {"member": "at a depth of 1.2 Å (O67, which was bonded to three Hf)", "HSE06": 0.3, "HISS": 0.37, "r²SCAN": 0.27}, {"member": "at a depth of 2.1 Å (O108, which was bonded to four Hf)", "note": "In HSE06 and r²SCAN the start lies under 0.03 eV below the top, and so is hardly a minimum.", "HSE06": 0.02, "HISS": 0.03, "r²SCAN": 0.01}, {"member": "at a depth of 3.4 Å (O208, which was bonded to four Hf)", "note": "In r²SCAN another route's end, with the products placed otherwise, lies 0.19 eV under this one's, so the barrier from there is that much higher. The two paths differ in whether Hf176–O221 changes, so some of the functionals' spread may come from that.", "HSE06": 0.25, "HISS": 0.29, "r²SCAN": 0.25}], "agreement": {"margin": 0.05, "all methods": {"on_each_member's_sign": {"agree": 3, "disagree": 0, "too_close_to_tell": 1}, "on_each_pair's_order": {"agree": 3, "disagree": 1, "too_close_to_tell": 2}}, "HISS against HSE06": {"on_each_member's_sign": {"agree": 3, "disagree": 0, "too_close_to_tell": 1}, "on_each_pair's_order": {"agree": 3, "disagree": 0, "too_close_to_tell": 3}, "mean_difference": 0.015, "mean_absolute_difference_as_percent_of_the_mean_size": 20.7, "mean_absolute_difference_in_changes_between_members_as_percent_of_their_mean_size": 47.2}, "r²SCAN against HSE06": {"on_each_member's_sign": {"agree": 3, "disagree": 0, "too_close_to_tell": 1}, "on_each_pair's_order": {"agree": 3, "disagree": 0, "too_close_to_tell": 3}, "mean_difference": 0.0025, "mean_absolute_difference_as_percent_of_the_mean_size": 10.3, "mean_absolute_difference_in_changes_between_members_as_percent_of_their_mean_size": 28.1}}}, {"quantity": "the reverse barrier, in eV", "methods_and_checks": ["Plane-wave PAW DFT, with waves that fade out about a cutoff of 510 eV and end at 561, the one k-point (¼, ¼, ¼) and 0.01 eV of Gaussian smearing. A learned potential proposed each route, and r²SCAN and HSE06 each relaxed its ends and its elastic band, unless a member's note says otherwise. The other hybrids are single points on HSE06's path, and the other functionals on r²SCAN's. Each member has its own lowest route, so the partner atoms can differ, as well as what the series changes. A route has a start and an end. Each is this route's own local minimum, with the reactants or the products side by side, and their lowest form can lie well under it. Against 10 measured activation energies of H₂'s reaction with dangling bonds and of the H's loss, with zero-point terms, HSE06 was 0.35 eV off on average (16% of their size). That missed our marks, but beat predicting no change between like cases. The others' mean misses were: HISS 0.36 eV (17%), r²SCAN 0.39 eV (18%). At the Si and Ge of a channel, its barriers counted from H₂ in the gas were on average 0.33 eV too low (21%), and its energies to free an H atom 0.48 eV too high (18%). Some of the measured barriers count from H₂ dissolved in the oxide, which could move that first error by 0.1 eV (6%) either way. Those are all in Si, SiGe, SiC or SiO₂, and no other material's, passivant's or step's energy was checked."], "members": [{"member": "at a depth of 0.1 Å (O186, which was bonded to two Hf and one Zn)", "note": "In HSE06 the program warned that an end may lie above its minimum, which would make the barrier from it too low. In HSE06 and r²SCAN an atom over 5 Å away moves by over 0.4 Å between the ends, so the energies may include a change in the stack itself.", "HSE06": 0.85, "HISS": 0.88, "r²SCAN": 0.91}, {"member": "at a depth of 1.2 Å (O67, which was bonded to three Hf)", "HSE06": 0.07, "HISS": 0.1, "r²SCAN": 0.06}, {"member": "at a depth of 2.1 Å (O108, which was bonded to four Hf)", "note": "In HSE06 and r²SCAN the start lies under 0.03 eV below the top, and so is hardly a minimum.", "HSE06": 0.49, "HISS": 0.55, "r²SCAN": 0.47}, {"member": "at a depth of 3.4 Å (O208, which was bonded to four Hf)", "note": "In r²SCAN another route's end, with the products placed otherwise, lies 0.19 eV under this one's, so the barrier from there is that much higher. The two paths differ in whether Hf176–O221 changes, so some of the functionals' spread may come from that.", "HSE06": 0.25, "HISS": 0.22, "r²SCAN": 0.31}], "agreement": {"margin": 0.05, "all methods": {"on_each_member's_sign": {"agree": 4, "disagree": 0}, "on_each_pair's_order": {"agree": 6, "disagree": 0}}, "HISS against HSE06": {"on_each_member's_sign": {"agree": 4, "disagree": 0}, "on_each_pair's_order": {"agree": 6, "disagree": 0}, "mean_difference": 0.0225, "mean_absolute_difference_as_percent_of_the_mean_size": 9.0, "mean_absolute_difference_in_changes_between_members_as_percent_of_their_mean_size": 10.5}, "r²SCAN against HSE06": {"on_each_member's_sign": {"agree": 4, "disagree": 0}, "on_each_pair's_order": {"agree": 6, "disagree": 0}, "mean_difference": 0.0225, "mean_absolute_difference_as_percent_of_the_mean_size": 9.0, "mean_absolute_difference_in_changes_between_members_as_percent_of_their_mean_size": 12.0}}}, {"quantity": "the reaction energy, in eV", "methods_and_checks": ["Plane-wave PAW DFT, with waves that fade out about a cutoff of 510 eV and end at 561, the one k-point (¼, ¼, ¼) and 0.01 eV of Gaussian smearing. A learned potential proposed each route, and r²SCAN and HSE06 each relaxed its ends and its elastic band, unless a member's note says otherwise. The other hybrids are single points on HSE06's path, and the other functionals on r²SCAN's. Each member has its own lowest route, so the partner atoms can differ, as well as what the series changes. A route has a start and an end. Each is this route's own local minimum, with the reactants or the products side by side, and their lowest form can lie well under it. Against 10 measured activation energies of H₂'s reaction with dangling bonds and of the H's loss, with zero-point terms, HSE06 was 0.35 eV off on average (16% of their size). That missed our marks, but beat predicting no change between like cases. The others' mean misses were: HISS 0.36 eV (17%), r²SCAN 0.39 eV (18%). At the Si and Ge of a channel, its barriers counted from H₂ in the gas were on average 0.33 eV too low (21%), and its energies to free an H atom 0.48 eV too high (18%). Some of the measured barriers count from H₂ dissolved in the oxide, which could move that first error by 0.1 eV (6%) either way. Those are all in Si, SiGe, SiC or SiO₂, and no other material's, passivant's or step's energy was checked."], "members": [{"member": "at a depth of 0.1 Å (O186, which was bonded to two Hf and one Zn)", "note": "In HSE06 the program warned that an end may lie above its minimum, which would make the barrier from it too low. In HSE06 and r²SCAN an atom over 5 Å away moves by over 0.4 Å between the ends, so the energies may include a change in the stack itself.", "HSE06": -0.55, "HISS": -0.64, "r²SCAN": -0.55}, {"member": "at a depth of 1.2 Å (O67, which was bonded to three Hf)", "HSE06": 0.23, "HISS": 0.27, "r²SCAN": 0.21}, {"member": "at a depth of 2.1 Å (O108, which was bonded to four Hf)", "note": "In HSE06 and r²SCAN the start lies under 0.03 eV below the top, and so is hardly a minimum.", "HSE06": -0.47, "HISS": -0.52, "r²SCAN": -0.46}, {"member": "at a depth of 3.4 Å (O208, which was bonded to four Hf)", "note": "In r²SCAN another route's end, with the products placed otherwise, lies 0.19 eV under this one's, so the barrier from there is that much higher. The two paths differ in whether Hf176–O221 changes, so some of the functionals' spread may come from that.", "HSE06": 0.0, "HISS": 0.07, "r²SCAN": -0.06}], "agreement": {"margin": 0.05, "all methods": {"on_each_member's_sign": {"agree": 3, "disagree": 1}, "on_each_pair's_order": {"agree": 6, "disagree": 0}}, "HISS against HSE06": {"on_each_member's_sign": {"agree": 3, "disagree": 0, "too_close_to_tell": 1}, "on_each_pair's_order": {"agree": 6, "disagree": 0}, "mean_difference": -0.0075, "mean_absolute_difference_as_percent_of_the_mean_size": 20.0, "mean_absolute_difference_in_changes_between_members_as_percent_of_their_mean_size": 20.3}, "r²SCAN against HSE06": {"on_each_member's_sign": {"agree": 3, "disagree": 0, "too_close_to_tell": 1}, "on_each_pair's_order": {"agree": 6, "disagree": 0}, "mean_difference": -0.0175, "mean_absolute_difference_as_percent_of_the_mean_size": 7.2, "mean_absolute_difference_in_changes_between_members_as_percent_of_their_mean_size": 8.2}}}]}